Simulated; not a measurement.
{"formula": "Ba2CeInS5", "space_group": "Cmc2_1", "property": "refractive index and optical absorption", "method": {"name": "r²SCAN+rVV10 by independent particles, moved to HSE06's gap, without excitons, local fields, phonons or spin–orbit coupling", "program": "dft", "known_error": "We have no test on magnets, and in our tests on 54 other crystals with direct gaps over 1.2 eV, it missed the refractive index measured below the gap by 3% on average."}, "notes": ["Spin–orbit coupling, which is left out, splits a partly filled f shell, and may change the gap and this spectrum markedly.", "The onsets share the error of HSE06's gap. We have no test on such magnets, and in our tests on 44 magnetic insulators of 3d metals HSE06 missed the measured gap by 0.7 eV on average.", "The remaining notes are on the crystal's structure and ground state.", "r²SCAN leaves the 4f electron of trivalent Ce at the Fermi level, which can make an insulator a metal. A partly filled 4f shell has several states in r²SCAN, and a calculation can end in one that is up to 0.1 eV per atom above the lowest.", "Beside the open 4f shell of trivalent Ce, Eu or Yb, the gap in r²SCAN+rVV10 usually opens at the 4f levels, and was 4 to 8 times too narrow in our tests on five oxides.", "r²SCAN+rVV10 can choose the wrong magnetic order, or give one to a crystal that really has none."], "caution": "Some of these results are doubtful; see the notes after them.", "values": {"refractive_index_at_long_wavelengths": 2.16, "electronic_permittivity": 4.67, "refractive_index_at_589_nm": 2.24, "refractive_index_at_589_nm_by_polarisation": {"along a": 2.28, "along b": 2.22, "along c": 2.23}, "birefringence_at_long_wavelengths": 0.042, "birefringence_at_589_nm": 0.063, "abbe_number": null, "onset_of_direct_absorption_at_1_per_μm_eV": 2.35, "onset_above_band_gap_eV": 0.07, "onset_of_direct_absorption_at_10_per_μm_eV": 5.06, "direct_absorption_at_589_nm_per_μm": 0, "efficiency_of_an_ideal_solar_cell_0.5_μm_thick_by_direct_absorption_percent": 10.4}, "structure": {"cell": {"a": 4.213, "b": 18.107, "c": 12.894}, "sites": [["Ba", "4a", 0, 0.1128, 0], ["Ba", "4a", 0, 0.1319, 0.3695], ["Ce", "4a", 0, 0.2113, 0.6659], ["In", "4a", 0, 0.4549, 0.2417], ["S", "4a", 0, 0.0467, 0.6355], ["S", "4a", 0, 0.2888, 0.0213], ["S", "4a", 0, 0.3194, 0.3141], ["S", "4a", 0, 0.3627, 0.6823], ["S", "4a", 0, 0.4934, 0.9138]], "relaxed_in": "r²SCAN+rVV10", "starting_structure": "a calculated one from the Alexandria database"}, "ground_state": {"method": "r²SCAN+rVV10", "program": "dft", "energy_above_hull_meV_per_atom": 7, "magnetic_order": "antiferromagnetic", "kind_of_order_is_decided_in_this_method": false}, "notes_on_the_results": {"notes": ["Every transition is moved up by 2.12 eV, which makes the least direct gap 2.28 eV, as in HSE06. That is also its band gap.", "The transition across r²SCAN+rVV10's least direct gap is forbidden or nearly so: its Kane energy 2|p|²/m is under 0.01 eV. The first transition at that point whose mean Kane energy is 1 eV or more lies 2.03 eV higher.", "Some polarisation reaches 1 per μm at 2.34 eV, and at 2.43 eV all of them do, a spread of 0.09 eV. By axis, it is first reached at 2.34 eV along a, 2.43 eV along b and 2.35 eV along c.", "Up to 9 eV, the mean ε₂, smoothed by 0.1 eV, has peaks of 0.27 at 2.5 eV and 7.6 at 7.8 eV.", "The mean index rises by 0.0257 from 656 to 486 nm, for an Abbe number of 48.4, which doesn't count, since the crystal absorbs at or near those wavelengths.", "Sunlight (AM1.5G) offers 9.3 mA/cm² above the band gap of 2.28 eV, of which a film 500 nm thick on a mirror, with no reflection at its front, absorbs 5.7. With only the radiative loss of a perfect absorber with that gap, a film's efficiency would be 10.4%. That is as uncertain as the absorption near the edge.", "The shift exceeds the gap that it corrects, so the strength of the absorption near the edge is uncertain. Where that absorption is strong, the index is uncertain too, even at long wavelengths. In a magnet one shift for all transitions is crude, and those within an ion's own shell, which colour many such crystals, are missing. r²SCAN+rVV10 misplaces the f levels of Ce, so the transitions from or to them are unreliable.", "The remaining notes are on the crystal's structure and ground state.", "Started from a learned potential's guess instead, DFT relaxes the crystal into another form, with space group Cmc2_1 and 27.24 Å³ per atom, which is 3 meV per atom lower.", "The magnetic order is undecided, since the lowest states are too close to rank with confidence."]}, "run_times": {"this_property": ["HSE06 single point with band energies (36 atoms, 6 k-points, bands at 6 k-points, spin-polarised): 20 min on 32 vCPUs (Intel Xeon).", "r²SCAN+rVV10 single point with independent-particle optics, with its SCF unconverged (36 atoms, 40 k-points, 263 empty bands, spin-polarised): 12 min on 16 vCPUs (AMD EPYC).", "r²SCAN+rVV10 single point with independent-particle optics, 2 runs (36 atoms, 40 k-points, spin-polarised): 7.8 min (1 k-point for the optics, 134 empty bands) and 2.5 h (263 empty bands, k·p interpolation between the k-points) on 16 vCPUs (AMD EPYC).", "Together these used 56 vCPU-hours."]}}